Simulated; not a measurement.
{"formula": "Ta3Nb", "space_group": "P4/mmm", "property": "orbital make-up of the electronic states", "method": {"name": "r²SCAN, with Löwdin's projections of the states", "program": "our DFT code", "known_error": "In our tests on 61 crystals, our DFT code and VASP agreed within 0.05 eV on a centre and 1 point on a share nine times in ten, but another choice of orbitals often changes a share by 10 to 60% of itself, and typically moves a centre by 0.1 eV, or by 0.3 for an early metal's d and 0.7 for a metal's p."}, "notes": ["Our DFT code projects the states on free atoms' orbitals, made orthogonal by Löwdin's method, and our own script averages over energy, so counts and shares are approximate.", "A shell's centre is the mean energy of the middle 80% of its filled states, over all its element's atoms, and its marks are the means around their 10% and 90% points. Its count includes its share of the bonds, so a formally empty shell has one too.", "Energies are from the Fermi level, and states are counted down to −17 eV. A shell may have gaps between its marks, so its centre is a mean and needn't be a level. Weight in a distant band can pull a mark far out, and the centre too.", "Densities of states are of both spins, and are converged to about 5%, except beside narrow peaks and in dips. Those at the Fermi level are averaged over about 0.1 eV, so beside a steep edge they take in its tail.", "The rest of the states lies in shells that aren't named, such as most elements' outer s, or in no orbital, as between the atoms. Most metals' empty p shells aren't projected on, so their neighbours' counts and shares take in part of that weight.", "These states are calculated without spin–orbit coupling, which would split Ta 5d."], "values": {"filled_shells": {"Ta 5d": {"electrons_per_atom": 4.0, "centre_eV": -1.68, "lower_mark_eV": -3.6, "upper_mark_eV": -0.3}, "Nb 4d": {"electrons_per_atom": 4.3, "centre_eV": -1.71, "lower_mark_eV": -3.7, "upper_mark_eV": -0.3}}, "states_at_the_fermi_level_per_eV_per_atom": 1.31, "mean_states_per_eV_per_atom_in_ranges_from_the_fermi_level": {"−1.5 to 0 eV": 1.54, "−0.3 to 0 eV": 1.63, "0 to 0.3 eV": 1.12, "0 to 1.5 eV": 0.61}, "shares_at_the_fermi_level_percent": {"Ta 5d": 64, "Nb 4d": 21, "the rest": 15}, "states_at_the_fermi_level_per_eV_per_atom_of_its_element": {"Ta 5d": 1.12, "Nb 4d": 1.09}}, "structure": {"cell": {"a": 4.674, "c": 3.304}, "sites": [["Ta", "1a", 0, 0, 0], ["Ta", "2e", 0, 0.5, 0.5], ["Nb", "1c", 0.5, 0.5, 0]], "relaxed_in": "r²SCAN", "starting_structure": "a calculated one from the Alexandria database"}, "ground_state": {"method": "r²SCAN", "program": "our DFT code", "energy_above_hull_meV_per_atom": 9, "magnetic_order": "none"}, "notes_on_the_results": {"notes": ["Within 1.5 eV of the Fermi level the density of states, per eV and atom and averaged over about 0.1 eV, is highest (2.16) at the lower end of that range. Within 1.5 eV of the Fermi level it is lowest (0.29) at +1.35 eV."]}, "run_times": {"this_property": ["Our DFT code, r²SCAN single point with density of states (4 atoms, 704 k-points, 3,920-point k-mesh for the density of states): 26 s on 4 vCPUs (AMD EPYC)."]}}